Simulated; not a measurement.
{"formula": "Nb2C", "space_group": "Pnma", "property": "surface energy and work function", "of": {"face": "(1 0 0)", "termination": "Nb, with C at 0.86 Å beneath it as cut"}, "method": {"name": "r²SCAN on a slab", "program": "dft", "known_error": "In our r²SCAN tests, work functions were 0.2 eV too low on average and up to 0.7 (37 faces of 16 crystals), and five elements' mean surface energies within 21% of measurement; compounds' are untested."}, "notes": ["The surface stress is rough: in our test on one face of a metal, it went from 0.8 to 1.9 N/m with the mesh and the thickness.", "The cut breaks 52.0 Nb–Nb (3.07 to 3.14 Å) and 13.0 Nb–C (2.21 Å) bonds per nm², for the two new faces together.", "The slab is bare and stoichiometric. A learned potential (PET-OMat) chose its cut and starting positions, from which r²SCAN relaxed it. A reconstruction may have been missed, and no other thickness was tried."], "structure": {"cell": {"a": 10.973, "b": 3.093, "c": 4.976}, "sites": [["Nb", "4c", 0.0461, 0.25, 0.246], ["Nb", "4c", 0.2033, 0.25, 0.7348], ["C", "4c", 0.3756, 0.25, 0.4902]], "relaxed_in": "r²SCAN", "starting_structure": "a calculated one from the Materials Project", "slab": {"atoms": 12, "thickness_A": 11.0, "surface_cell": {"a": 3.09, "b": 4.98, "gamma": 90.0}}}, "values": {"surface_energy_J_per_m2": 3.3, "work_function_eV": 3.35, "tensile_surface_stress_averaged_over_directions_N_per_m": 2.4, "outer_atoms_move_out_from_slab_middle_A": {"Nb": -0.2}}, "ground_state": {"method": "r²SCAN", "program": "dft", "energy_above_hull_meV_per_atom": 0, "magnetic_order": "none"}, "run_times": {"this_property": ["The learned potential PET-OMat, first guess at the structure, which DFT may not use (12 atoms): 12 s on 4 vCPUs (Intel Xeon).", "The learned potential PET-OMat, screening and relaxations of candidate slabs, 4 runs (at most 112 atoms): from 14 s (1 face) to 2.4 min (14 faces) on 16 vCPUs, summing to 4.2 min.", "r²SCAN relaxation in a fixed cell, 3 runs (cell with vacuum): from 35 s (12 atoms, 96 k-points, 5 steps) to 4.5 min (36 atoms, 48 k-points, 5 steps) on 16 vCPUs (AMD EPYC), summing to 7.8 min.", "r²SCAN single point, 6 runs: from 7 s (12 atoms, 1,188 k-points) to 1.8 min (36 atoms, 90 k-points, cell with vacuum) on 16 vCPUs (AMD EPYC), summing to 4.0 min.", "Together these used 4.3 vCPU-hours.", "These runs were for 3 cuts of its faces together."]}}